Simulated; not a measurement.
{"material": "amorphous Zr₀.₉Si₀.₁O₁.₂₂N₀.₅₂ on monolayer MoS₂", "family": "amorphous insulators on monolayer channels", "design": {"channel": "MoS2", "host": "Zr", "guest": "Si", "share": 0.1, "nitrogen": 0.3}, "what": "one periodic stack of amorphous Zr₀.₉Si₀.₁O₁.₂₂N₀.₅₂ and monolayer MoS₂, with two interfaces", "formula": "Mo12Zr36H8N22O51S24Si4", "method": "A stack is periodic, with one perfect trigonal prismatic sheet of 12 formula units between the two faces of a film of the insulator. The film was melted and quenched alone by the learned potential PET-MAD, with every mass set to 25 u, and four hydrogens on each face, which extra anions balance (two H₂O in an oxide). Restraints kept it within 21 Å, the anions apart, and each hydrogen on an anion near its face. That potential, with D3's dispersion, laid the sheet on the film and set the stack's height. Then r²SCAN+rVV10 relaxed its atoms for up to about eight steps at Γ, and r²SCAN at one other k-point lined up the sheet and the film's middle by the potentials at their atoms. The insulator's edges are medians over 6 cells of the glass alone, which PET-MAD quenched and r²SCAN relaxed. They are from PBE0 with 1/ε∞ of exact exchange, in one snapshot of PET-MAD's zero-point and 300 K vibrations. The sheet is cut from the 2H crystal, as r²SCAN+rVV10 relaxes that. Its edges are the free sheet's in HSE06, each moved as spin–orbit coupling moves r²SCAN's. The code is our DFT code, but for the crystal, the spin–orbit shifts and the glass's ε∞, which are VASP's.", "check_against_measurements": {"summary": "This method failed its check, against 20 barriers for holes by photoemission on MoS₂ and WS₂ of one or more layers. A change of insulator was 1.31 eV off (root mean square), where 0.5 was allowed and predicting no change gives 1.28. The values were 1.0 eV off, and the worst, one each of TiO₂ and ZnO, 2.5 eV. Three changes of channel on silica were 0.95 eV off, against 0.57. Six conduction edges by internal photoemission were from 0.4 eV too low to 1.4 eV too high. These figures are from before hydrogen was tethered to the anions in the melt. The channel's gap, which the barrier for electrons subtracts, is unchecked, as are the density, the permittivity and the bonds.", "properties": {}}, "caveats": ["The barriers rest on the dipoles of the film's faces, which the potential and the assumed amount of hydrogen set, and the standard errors leave that out. The potential feels no long-range field, and nothing keeps a film unpolarised. So a stack's barriers are for the film's middle, between faces whose own can differ by 2 eV. An insulator that is grown on a sheet may meet it quite differently, and its screening of the sheet's gap isn't included.", "A stack has a gap if r²SCAN gives it over 0.3 eV at its one k-point. The others are averaged in, and the mean is unsound if they are the majority.", "By our own rule, a cell is partly crystallised if its cations' strongest Bragg peak is over half a perfect crystal's. Glassy ones have 0.15 to 0.4 of it, and some lie between.", "The hybrid's gaps of these glasses can miss those of real films by about 2 eV either way. Silica's is 9.9 eV against a measured 8.9 (Afanas'ev and Stesmans, 2000).", "The quick quench leaves defects in some films, such as molecules of water, or silicon with under four anions."], "against_photoemission": "This very pair wasn't compared. In the check's ZrO₂ on monolayer MoS₂, the barrier for holes is 1.51 eV below one group's measured value. In the check's ZrO₂ on multilayer MoS₂, the barrier for holes is 0.23 eV above one group's measured value. Those two groups' measurements conflict by about 1.7 eV, once the calculated change with thickness is allowed for. Nitrogen moves the valence edge, and this design may miss by another amount.", "this_stack": {"electron_barrier_ev": 1.725, "hole_barrier_ev": 0.25, "r2scan_gap_at_one_k_point_ev": 1.635}, "mean_of_all_stacks": {"electron_barrier_ev": 1.735, "hole_barrier_ev": 0.237, "percent_with_a_gap": 100.0}, "partly_crystallised": false, "strongest_bragg_peak_of_the_cations": 0.303, "closest_pair_across_without_hydrogen": {"atoms": "S–O", "angstrom": 3.08}, "hydrogens_on_no_anion": 0, "oxygens_with_two_or_more_hydrogens": 0, "silicons_with_under_four_anions": 0, "quench_ps": 14.7, "structure_from_learned_potential": {"lattice_angstrom": [[11.0, 0.0, 0.0], [-5.5, 9.526, 0.0], [0.0, 0.0, 25.306]], "sites_fractional": [["Mo", 0.1733, 0.662, 0.0554], ["S", 0.8399, 0.3295, 0.9931], ["S", 0.8396, 0.3294, 0.1159], ["Mo", 0.3395, 0.9964, 0.0541], ["S", 0.0088, 0.6623, 0.9941], ["S", 0.0062, 0.6629, 0.1163], ["Mo", 0.1725, 0.1628, 0.0543], ["S", 0.8392, 0.8308, 0.9942], ["S", 0.8392, 0.8299, 0.1148], ["Mo", 0.3402, 0.4962, 0.0545], ["S", 0.0064, 0.1634, 0.993], ["S", 0.0072, 0.1639, 0.116], ["Mo", 0.5079, 0.8297, 0.0548], ["S", 0.1727, 0.4963, 0.9935], ["S", 0.1732, 0.4956, 0.1163], ["Mo", 0.5065, 0.3292, 0.0542], ["S", 0.1727, 0.9965, 0.9926], ["S", 0.1734, 0.9972, 0.1158], ["Mo", 0.672, 0.6614, 0.0546], ["S", 0.3396, 0.3294, 0.9928], ["S", 0.3399, 0.3292, 0.1157], ["Mo", 0.8401, 0.9986, 0.0547], ["S", 0.5073, 0.6632, 0.9931], ["S", 0.5066, 0.6626, 0.1162], ["Mo", 0.6732, 0.163, 0.0544], ["S", 0.3398, 0.8274, 0.9938], ["S", 0.3403, 0.8305, 0.1161], ["Mo", 0.8398, 0.4958, 0.0546], ["S", 0.5065, 0.1625, 0.9926], ["S", 0.5062, 0.1632, 0.1156], ["Mo", 0.0073, 0.8296, 0.0545], ["S", 0.6733, 0.4959, 0.9931], ["S", 0.6726, 0.4955, 0.1158], ["Mo", 0.0061, 0.3291, 0.0546], ["S", 0.6737, 0.9971, 0.9932], ["S", 0.6737, 0.9978, 0.1162], ["N", 0.0376, 0.4188, 0.6393], ["O", 0.7319, 0.9565, 0.3012], ["O", 0.7335, 0.8293, 0.8457], ["O", 0.272, 0.2755, 0.8226], ["O", 0.9438, 0.459, 0.5132], ["O", 0.8848, 0.6493, 0.7791], ["Zr", 0.8074, 0.6325, 0.669], ["O", 0.1765, 0.996, 0.7569], ["O", 0.8108, 0.4989, 0.2875], ["Zr", 0.9834, 0.0633, 0.4655], ["O", 0.4118, 0.2645, 0.3571], ["O", 0.1444, 0.609, 0.7283], ["Zr", 0.3718, 0.7166, 0.7326], ["O", 0.1403, 0.1978, 0.7104], ["O", 0.9432, 0.9707, 0.6444], ["Zr", 0.6795, 0.7311, 0.5293], ["O", 0.0817, 0.8855, 0.3309], ["N", 0.26, 0.6129, 0.4318], ["O", 0.847, 0.2587, 0.3208], ["N", 0.5472, 0.6899, 0.4643], ["Zr", 0.0889, 0.1499, 0.7905], ["Zr", 0.2055, 0.9572, 0.4898], ["O", 0.7957, 0.0946, 0.6255], ["O", 0.8599, 0.4746, 0.7029], ["Zr", 0.9371, 0.0749, 0.5805], ["O", 0.6089, 0.4585, 0.6971], ["Zr", 0.5051, 0.2902, 0.646], ["O", 0.4308, 0.362, 0.4794], ["O", 0.9503, 0.2222, 0.5172], ["Zr", 0.404, 0.4887, 0.8116], ["Zr", 0.7805, 0.4989, 0.5489], ["O", 0.0834, 0.7539, 0.4931], ["Si", 0.8158, 0.1797, 0.79], ["O", 0.3201, 0.5476, 0.8753], ["Zr", 0.823, 0.4271, 0.3567], ["Zr", 0.813, 0.2813, 0.6648], ["O", 0.6702, 0.2209, 0.396], ["Si", 0.576, 0.187, 0.5582], ["Zr", 0.3274, 0.4635, 0.4416], ["Zr", 0.7699, 0.963, 0.6928], ["Zr", 0.2991, 0.2846, 0.5499], ["O", 0.4279, 0.1954, 0.5651], ["O", 0.3699, 0.865, 0.5109], ["O", 0.5181, 0.8655, 0.8853], ["Zr", 0.0869, 0.4265, 0.5595], ["O", 0.0233, 0.7805, 0.6787], ["Zr", 0.0092, 0.2593, 0.3635], ["N", 0.1349, 0.0881, 0.5263], ["N", 0.3786, 0.3848, 0.6292], ["Zr", 0.5146, 0.2548, 0.4342], ["N", 0.6824, 0.5933, 0.593], ["O", 0.0654, 0.9853, 0.8421], ["O", 0.7461, 0.6115, 0.4861], ["N", 0.0609, 0.127, 0.3207], ["N", 0.6475, 0.2571, 0.4989], ["O", 0.5471, 0.9063, 0.7015], ["Zr", 0.3178, 0.7523, 0.8555], ["O", 0.4653, 0.5174, 0.38], ["O", 0.9618, 0.2153, 0.8196], ["Zr", 0.4348, 0.0176, 0.7167], ["O", 0.2602, 0.4414, 0.5223], ["O", 0.5145, 0.9131, 0.3866], ["O", 0.3464, 0.6135, 0.6582], ["N", 0.3375, 0.8694, 0.782], ["Zr", 0.0681, 0.5975, 0.4476], ["O", 0.1048, 0.6046, 0.8401], ["O", 0.3019, 0.8327, 0.6578], ["O", 0.5702, 0.4648, 0.8072], ["O", 0.5383, 0.7497, 0.5819], ["O", 0.2689, 0.8934, 0.8836], ["O", 0.799, 0.3254, 0.7994], ["Zr", 0.5312, 0.6097, 0.6406], ["O", 0.1983, 0.6441, 0.5774], ["Zr", 0.8904, 0.8219, 0.8123], ["O", 0.9253, 0.6005, 0.6048], ["O", 0.4657, 0.1619, 0.7886], ["N", 0.848, 0.1051, 0.4112], ["Zr", 0.6318, 0.35, 0.7643], ["N", 0.9579, 0.3965, 0.4109], ["Zr", 0.6552, 0.6202, 0.4116], ["N", 0.0471, 0.9372, 0.4269], ["Zr", 0.101, 0.64, 0.6499], ["N", 0.9697, 0.6425, 0.3878], ["N", 0.8807, 0.6906, 0.8865], ["O", 0.6847, 0.0273, 0.8095], ["Si", 0.6089, 0.8655, 0.8353], ["N", 0.4793, 0.7219, 0.7998], ["O", 0.3081, 0.4826, 0.7441], ["Zr", 0.1178, 0.9957, 0.6852], ["O", 0.5351, 0.0347, 0.5822], ["O", 0.9241, 0.8656, 0.2345], ["Zr", 0.206, 0.1194, 0.3745], ["O", 0.3282, 0.0947, 0.6671], ["Zr", 0.9824, 0.5383, 0.7798], ["N", 0.6869, 0.3192, 0.601], ["O", 0.6695, 0.4498, 0.3962], ["O", 0.9119, 0.9576, 0.7519], ["O", 0.8234, 0.7786, 0.3652], ["O", 0.1215, 0.2641, 0.5973], ["Zr", 0.4356, 0.7937, 0.4491], ["N", 0.3365, 0.0682, 0.4308], ["Zr", 0.2836, 0.01, 0.824], ["N", 0.1605, 0.2545, 0.4184], ["Zr", 0.401, 0.823, 0.588], ["N", 0.602, 0.211, 0.7002], ["Si", 0.9793, 0.7968, 0.3847], ["N", 0.8368, 0.1683, 0.7248], ["Zr", 0.6904, 0.0622, 0.3558], ["Zr", 0.8976, 0.937, 0.3004], ["Zr", 0.2106, 0.3839, 0.6704], ["N", 0.833, 0.9308, 0.5212], ["Zr", 0.8247, 0.2584, 0.464], ["N", 0.6949, 0.7378, 0.6881], ["H", 0.0951, 0.8279, 0.3055], ["H", 0.9049, 0.8497, 0.1971], ["H", 0.4408, 0.3637, 0.3511], ["H", 0.8128, 0.5158, 0.2504], ["H", 0.251, 0.4805, 0.8993], ["H", 0.7897, 0.5967, 0.8866], ["H", 0.9612, 0.6702, 0.8893], ["H", 0.8806, 0.7407, 0.9203]]}, "structure_after_r2scan": {"lattice_angstrom": [[11.0, 0.0, 0.0], [-5.5, 9.526, 0.0], [0.0, 0.0, 25.306]], "sites_fractional": [["Mo", 0.17, 0.6304, 0.0566], ["S", 0.8363, 0.2974, 0.9944], ["S", 0.8355, 0.2972, 0.118], ["Mo", 0.3357, 0.9635, 0.0554], ["S", 0.0041, 0.6299, 0.995], ["S", 0.0028, 0.6307, 0.1181], ["Mo", 0.169, 0.1304, 0.0561], ["S", 0.8349, 0.7989, 0.9954], ["S", 0.8346, 0.7961, 0.1166], ["Mo", 0.3363, 0.4641, 0.0559], ["S", 0.0025, 0.1313, 0.9944], ["S", 0.0034, 0.1313, 0.1183], ["Mo", 0.5038, 0.7976, 0.056], ["S", 0.1689, 0.4636, 0.9946], ["S", 0.1701, 0.4637, 0.1181], ["Mo", 0.5025, 0.2968, 0.0555], ["S", 0.1687, 0.9641, 0.994], ["S", 0.1699, 0.9639, 0.1176], ["Mo", 0.6678, 0.6293, 0.0558], ["S", 0.3355, 0.297, 0.9939], ["S", 0.3365, 0.2972, 0.1174], ["Mo", 0.8361, 0.9659, 0.0566], ["S", 0.5026, 0.6308, 0.9939], ["S", 0.5027, 0.6305, 0.1177], ["Mo", 0.6691, 0.1305, 0.056], ["S", 0.3363, 0.7955, 0.9944], ["S", 0.3372, 0.7983, 0.1176], ["Mo", 0.8361, 0.4639, 0.0562], ["S", 0.5026, 0.1299, 0.9937], ["S", 0.5017, 0.1301, 0.1173], ["Mo", 0.0034, 0.7973, 0.0561], ["S", 0.6698, 0.4638, 0.9939], ["S", 0.6685, 0.4631, 0.1175], ["Mo", 0.0027, 0.2973, 0.0564], ["S", 0.6705, 0.965, 0.9944], ["S", 0.6692, 0.9646, 0.1182], ["N", 0.0316, 0.4245, 0.6388], ["O", 0.729, 0.97, 0.2984], ["O", 0.7425, 0.8389, 0.8449], ["O", 0.2778, 0.302, 0.8208], ["O", 0.9384, 0.469, 0.5127], ["O", 0.8962, 0.6614, 0.7796], ["Zr", 0.8067, 0.6403, 0.6713], ["O", 0.2036, 0.0102, 0.7534], ["O", 0.7971, 0.5024, 0.2859], ["Zr", 0.9745, 0.0706, 0.4634], ["O", 0.4085, 0.2725, 0.3556], ["O", 0.1458, 0.6074, 0.7286], ["Zr", 0.3801, 0.731, 0.731], ["O", 0.1442, 0.2146, 0.7118], ["O", 0.9406, 0.9799, 0.6426], ["Zr", 0.6758, 0.7409, 0.5309], ["O", 0.077, 0.8978, 0.3302], ["N", 0.2583, 0.6231, 0.4305], ["O", 0.8466, 0.2719, 0.3197], ["N", 0.5436, 0.6977, 0.4663], ["Zr", 0.0983, 0.1649, 0.7911], ["Zr", 0.1968, 0.9684, 0.4889], ["O", 0.7943, 0.1032, 0.625], ["O", 0.8518, 0.4759, 0.7059], ["Zr", 0.9389, 0.086, 0.5784], ["O", 0.6045, 0.4658, 0.6962], ["Zr", 0.5007, 0.2981, 0.6442], ["O", 0.4274, 0.3714, 0.4784], ["O", 0.9457, 0.2323, 0.5164], ["Zr", 0.4236, 0.5084, 0.8079], ["Zr", 0.7802, 0.5114, 0.5508], ["O", 0.0854, 0.7641, 0.4926], ["Si", 0.8166, 0.1862, 0.7904], ["O", 0.323, 0.5538, 0.872], ["Zr", 0.8177, 0.437, 0.3559], ["Zr", 0.8072, 0.2844, 0.6632], ["O", 0.6664, 0.2328, 0.3933], ["Si", 0.569, 0.1902, 0.5579], ["Zr", 0.323, 0.4724, 0.4404], ["Zr", 0.7711, 0.9724, 0.6909], ["Zr", 0.2964, 0.2962, 0.5485], ["O", 0.4245, 0.2058, 0.5637], ["O", 0.3768, 0.8664, 0.5137], ["O", 0.5216, 0.8657, 0.8871], ["Zr", 0.0833, 0.4388, 0.5587], ["O", 0.0233, 0.7896, 0.6802], ["Zr", 0.0073, 0.2715, 0.3626], ["N", 0.1276, 0.0986, 0.5255], ["N", 0.3762, 0.395, 0.6275], ["Zr", 0.5116, 0.2622, 0.4337], ["N", 0.682, 0.6026, 0.5959], ["O", 0.0792, 0.9977, 0.8386], ["O", 0.7421, 0.6192, 0.4885], ["N", 0.0535, 0.1352, 0.3208], ["N", 0.6363, 0.2491, 0.4973], ["O", 0.5448, 0.9153, 0.7], ["Zr", 0.3212, 0.755, 0.855], ["O", 0.4659, 0.5305, 0.3806], ["O", 0.9662, 0.225, 0.818], ["Zr", 0.4196, 0.0251, 0.7151], ["O", 0.2552, 0.4512, 0.5209], ["O", 0.5155, 0.9261, 0.3874], ["O", 0.3446, 0.6293, 0.6545], ["N", 0.3378, 0.8722, 0.7833], ["Zr", 0.066, 0.6075, 0.446], ["O", 0.1055, 0.6063, 0.8415], ["O", 0.2981, 0.8415, 0.6607], ["O", 0.5846, 0.4771, 0.8067], ["O", 0.5474, 0.7634, 0.5869], ["O", 0.268, 0.8905, 0.8848], ["O", 0.8001, 0.3304, 0.8003], ["Zr", 0.5307, 0.6151, 0.6452], ["O", 0.193, 0.6539, 0.5784], ["Zr", 0.8988, 0.8319, 0.8103], ["O", 0.923, 0.6072, 0.6073], ["O", 0.4712, 0.1709, 0.7913], ["N", 0.8439, 0.1156, 0.4102], ["Zr", 0.6348, 0.3542, 0.7631], ["N", 0.9535, 0.4073, 0.4101], ["Zr", 0.6535, 0.6302, 0.4129], ["N", 0.043, 0.9468, 0.4264], ["Zr", 0.1004, 0.648, 0.6513], ["N", 0.9668, 0.6533, 0.3867], ["N", 0.9261, 0.7234, 0.8855], ["O", 0.6895, 0.0362, 0.8129], ["Si", 0.6147, 0.873, 0.8365], ["N", 0.4879, 0.7349, 0.7989], ["O", 0.3446, 0.5071, 0.7362], ["Zr", 0.1105, 0.0027, 0.6863], ["O", 0.5248, 0.0416, 0.5865], ["O", 0.9287, 0.8792, 0.2338], ["Zr", 0.2034, 0.1291, 0.3735], ["O", 0.3201, 0.1039, 0.6632], ["Zr", 0.985, 0.5418, 0.7805], ["N", 0.6835, 0.3253, 0.5997], ["O", 0.6671, 0.4598, 0.3974], ["O", 0.9336, 0.9704, 0.7486], ["O", 0.819, 0.7898, 0.3652], ["O", 0.1209, 0.2761, 0.5964], ["Zr", 0.4353, 0.8031, 0.4494], ["N", 0.3304, 0.0776, 0.4303], ["Zr", 0.2914, 0.0119, 0.8245], ["N", 0.1576, 0.2645, 0.417], ["Zr", 0.4013, 0.827, 0.5911], ["N", 0.5923, 0.2148, 0.6986], ["Si", 0.975, 0.8071, 0.3837], ["N", 0.8307, 0.1709, 0.7248], ["Zr", 0.6873, 0.0739, 0.3542], ["Zr", 0.8917, 0.9467, 0.2998], ["Zr", 0.2099, 0.3942, 0.6692], ["N", 0.8284, 0.9403, 0.52], ["Zr", 0.8206, 0.2669, 0.4636], ["N", 0.6979, 0.7482, 0.6922], ["H", 0.0925, 0.8442, 0.3035], ["H", 0.8814, 0.8409, 0.2008], ["H", 0.4399, 0.3719, 0.349], ["H", 0.8193, 0.5138, 0.249], ["H", 0.2402, 0.4747, 0.8865], ["H", 0.8366, 0.6323, 0.8942], ["H", 0.0047, 0.7002, 0.8809], ["H", 0.9497, 0.7863, 0.9176]]}, "definitions": "The barrier for holes is the channel's valence edge less the insulator's, and that for electrons is the insulator's conduction edge less the channel's. By our own rule, the glass's valence edge passes over one filled level for every 20 anions, which in oxides usually puts it 0.2 to 0.7 eV under the highest, and with nitrogen can put it further. Its conduction edge passes over up to as many empty levels that are spread over fewer than ten atoms.", "run_times": ["r²SCAN and HSE06 on the channel in our DFT code, 2 runs (3 to 12 atoms): 8 to 30 s each on 16 vCPUs (AMD EPYC, Intel Xeon).", "melt, quench and vibrations of the glass with PET-MAD, 6 runs (104 atoms): 946 to 2,155 s each on 4 vCPUs (AMD EPYC, Intel Xeon).", "r²SCAN relaxation of the glass in our DFT code, 6 runs (104 atoms): 159 to 1,494 s each on 16 vCPUs (AMD EPYC, Intel Xeon).", "levels of the glass in our DFT code, once with HSE06 and twice with dielectric-dependent PBE0, 6 runs (104 atoms): 212 to 431 s each on 16 vCPUs (AMD EPYC).", "melt and quench of the film with PET-MAD, 16 runs (121 atoms): 1,319 to 2,194 s each on 4 vCPUs (AMD EPYC, Intel Xeon).", "relaxation of the sheet on the film with PET-MAD and D3, 16 runs (157 atoms): 412 to 979 s each on 4 vCPUs (AMD EPYC).", "r²SCAN+rVV10 relaxation of the stack in our DFT code, 16 runs (157 atoms): 68 to 267 s each on 16 vCPUs (AMD EPYC, Intel Xeon)."]}